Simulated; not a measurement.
{"formula": "K2LiBO3", "space_group": "C2", "property": "Bader charges", "method": {"name": "r²SCAN, with Bader's analysis of the density", "program": "our DFT code", "known_error": "In our tests on over 100 crystals, our DFT code's and VASP's mean charges of an element differed by 0.01 e in the median, and by about 0.3 e at most, in perchlorates, where our DFT code's match a calculation with all the electrons."}, "notes": ["A Bader charge is not an oxidation state: in a salt it's usually smaller, and in an alloy it also counts how the atoms share the space.", "Our own script averages the atoms' charges, and gives any maximum of the density on a bond between two like atoms of a non-metal or metalloid to those atoms.", "The remaining notes are on the crystal's structure and ground state.", "The gap in r²SCAN is typically 20 to 30% too narrow, by our tests."], "structure": {"cell": {"a": 8.718, "b": 6.062, "c": 7.329, "beta": 102.9}, "sites": [["K", "2a", 0, 0, 0], ["K", "2b", 0, 0.1625, 0.5], ["K", "4c", 0.1741, 0.6646, 0.6764], ["Li", "4c", 0.1354, 0.4066, 0.9687], ["B", "4c", 0.1477, 0.6389, 0.2166], ["O", "4c", 0.0674, 0.4374, 0.2116], ["O", "4c", 0.13, 0.8072, 0.3351], ["O", "4c", 0.2409, 0.6661, 0.0856]], "relaxed_in": "r²SCAN", "starting_structure": "a measured one from the Crystallography Open Database"}, "values": {"mean_charges_e": {"K": 0.84, "Li": 0.88, "B": 2.37, "O": -1.64}, "mean_basin_volumes_Å3": {"K": 18.7, "Li": 2.9, "B": 1.8, "O": 17.4}}, "ground_state": {"method": "r²SCAN", "program": "our DFT code", "energy_above_hull_meV_per_atom": 0, "magnetic_order": "none"}, "run_times": {"this_property": ["Our DFT code, r²SCAN single point with Bader charges (14 atoms, 200 k-points): 14 s on 4 vCPUs (AMD EPYC)."]}}